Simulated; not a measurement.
{"formula": "Ca8PtN4", "space_group": "F-43m", "property": "infrared spectrum", "method": {"name": "r²SCAN, from the harmonic vibrations at Γ and the Born charges", "program": "dft", "known_error": "In our tests of r²SCAN on 200 measured infrared and Raman lines of 41 crystals, half of the frequencies were within 1.6% and nine in ten within 7%, soft ones worst, but no intensity was compared with a measurement."}, "notes": ["By symmetry, the optical modes are 3A1 + 3E, seen in Raman spectra alone; 6T2, seen in both Raman and infrared spectra; and 3T1, seen in neither.", "Only a few kinds of bond are examined in naming a mode's motion, so it may also stretch others.", "The lines are at their harmonic, transverse frequencies. Stability away from Γ wasn't calculated. Intensities are areas, averaged over directions and for a mole of the formula as it's written. A relative one has the largest as 100, and is null where symmetry forbids the line. Only the main shares of the kinetic energy are given.", "The values leave out spin–orbit coupling.", "The remaining notes are on the crystal's structure and ground state.", "With spin–orbit coupling a gap in r²SCAN is usually too narrow, so it needn't be nearer the real one than the gap without."], "structure": {"cell": {"a": 10.546}, "sites": [["Ca", "16e", 0.1454, 0.1454, 0.1454], ["Ca", "16e", 0.608, 0.608, 0.608], ["Pt", "4a", 0, 0, 0], ["N", "16e", 0.3765, 0.3765, 0.3765]], "relaxed_in": "r²SCAN", "starting_structure": "a calculated one from the Alexandria database"}, "values": {"infrared_active_lines": 6, "strongest_line_cm-1": 324, "its_intensity_km_per_mol": 9034, "total_intensity_km_per_mol": 12461, "highest_polar_longitudinal_frequency_cm-1": 448, "lines": [{"frequency_cm-1": 63, "symmetry": "T2", "relative_intensity": 0, "raman_active": true, "kinetic_energy": "Pt 58%, Ca 37%"}, {"frequency_cm-1": 133, "symmetry": "T1", "relative_intensity": null, "raman_active": false, "kinetic_energy": "Ca 100%"}, {"frequency_cm-1": 138, "symmetry": "T1", "relative_intensity": null, "raman_active": false, "kinetic_energy": "Ca 90%"}, {"frequency_cm-1": 164, "symmetry": "E", "relative_intensity": null, "raman_active": true, "kinetic_energy": "Ca 100%"}, {"frequency_cm-1": 182, "symmetry": "T2", "relative_intensity": 0, "raman_active": true, "kinetic_energy": "Ca 97%"}, {"frequency_cm-1": 231, "symmetry": "E", "relative_intensity": null, "raman_active": true, "kinetic_energy": "Ca 94%"}, {"frequency_cm-1": 238, "symmetry": "T2", "relative_intensity": 0, "raman_active": true, "kinetic_energy": "Ca 92%"}, {"frequency_cm-1": 274, "symmetry": "T2", "relative_intensity": 1, "raman_active": true, "kinetic_energy": "Ca 98%"}, {"frequency_cm-1": 280, "symmetry": "T1", "relative_intensity": null, "raman_active": false, "kinetic_energy": "N 90%", "motion": "stretches Ca–N"}, {"frequency_cm-1": 293, "symmetry": "A1", "relative_intensity": null, "raman_active": true, "kinetic_energy": "Ca 100%"}, {"frequency_cm-1": 324, "symmetry": "T2", "relative_intensity": 100, "raman_active": true, "kinetic_energy": "N 86%", "motion": "stretches Ca–N"}, {"frequency_cm-1": 336, "symmetry": "E", "relative_intensity": null, "raman_active": true, "kinetic_energy": "N 94%", "motion": "stretches Ca–N"}, {"frequency_cm-1": 355, "symmetry": "A1", "relative_intensity": null, "raman_active": true, "kinetic_energy": "Ca 100%"}, {"frequency_cm-1": 415, "symmetry": "T2", "relative_intensity": 36, "raman_active": true, "kinetic_energy": "N 94%", "motion": "stretches Ca–N"}, {"frequency_cm-1": 484, "symmetry": "A1", "relative_intensity": null, "raman_active": true, "kinetic_energy": "N 100%", "motion": "stretches Ca–N"}]}, "ground_state": {"method": "r²SCAN", "program": "dft", "energy_above_hull_meV_per_atom": 88, "magnetic_order": "none"}, "notes_on_the_results": {"notes": ["The Born charges, as means over directions and each element's atoms, are 1.92 for Ca, −1.60 for Pt and −3.45 for N. A line's dipole needn't follow from the mean Born charges, since their principal values run from 1.21 to 2.69 for Ca. A flat surface's strongest phonon polariton, at which the permittivity is −1, lies at 444 cm⁻¹, and most of its motion is that of lines of higher frequency than the one at 324 cm⁻¹.", "The remaining notes are on the crystal's structure and ground state.", "At its size, the gap in r²SCAN is typically 20 to 40% too narrow, by our tests, and can be under half the real one."]}, "run_times": {"this_property": ["r²SCAN DFPT Γ-point phonons, permittivity and Born charges with their ground state (13 atoms, 5×5×5 k-mesh, further k-points of its own for the field's response): 58 s on 16 vCPUs (Intel Xeon)."]}}